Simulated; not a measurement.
{"formula": "Sr3Tl5", "space_group": "Cmcm", "property": "Bader charges", "method": {"name": "r²SCAN, with Bader's analysis of the density", "program": "our DFT code", "known_error": "In our tests on over 100 crystals, our DFT code's and VASP's mean charges of an element differed by 0.01 e in the median, and by about 0.3 e at most, in perchlorates, where our DFT code's match a calculation with all the electrons."}, "notes": ["Sites are numbered by element in the order of the structure's list, and are given only where an element's atoms differ by 0.05 e or more.", "A Bader charge is not an oxidation state: in a salt it's usually smaller, and in an alloy it also counts how the atoms share the space.", "Our own script averages the atoms' charges, and gives any maximum of the density on a bond between two like atoms of a non-metal or metalloid to those atoms.", "Electrons between the atoms, as in an electride, count as an atom's unless the density has a maximum there.", "The values leave out spin–orbit coupling."], "structure": {"cell": {"a": 10.666, "b": 8.729, "c": 11.117}, "sites": [["Sr", "4c", 0, 0.1108, 0.25], ["Sr", "8e", 0.2917, 0, 0], ["Tl", "4c", 0, 0.497, 0.25], ["Tl", "8f", 0, 0.1949, 0.5456], ["Tl", "8g", 0.2029, 0.7718, 0.25]], "relaxed_in": "r²SCAN", "starting_structure": "a calculated one from the Materials Project"}, "values": {"mean_charges_e": {"Sr": 1.35, "Tl": -0.81}, "charges_of_unlike_sites_e": {"Tl1": -0.58, "Tl2": -0.91, "Tl3": -0.82}, "mean_basin_volumes_Å3": {"Sr": 21.7, "Tl": 38.7}}, "ground_state": {"method": "r²SCAN", "program": "our DFT code", "energy_above_hull_meV_per_atom": 22, "magnetic_order": "none"}, "run_times": {"this_property": ["Our DFT code, r²SCAN single point with Bader charges (16 atoms, 192 k-points): 27 s on 16 vCPUs (AMD EPYC)."]}}